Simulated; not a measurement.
{"formula": "MgHfF6", "space_group": "Fm-3m", "property": "large polarons", "method": {"name": "r²SCAN, by Fröhlich's model and Feynman's solution of it, from the band masses, the Born charges and the vibrations at Γ", "program": "dft", "known_error": "In our tests on six simple semiconductors and halides, the electrons' coupling lay within 20% of the value that follows from measurements in five (listed by Devreese, arXiv:cond-mat/0004497) and was half of it in CuCl (whose measured phonon we took from memory), and holes, edges of d or f bands and compounds of Pb, Bi or Po weren't tested."}, "notes": ["Spin–orbit coupling is left out. Where the edge is made of the p, d or f levels of Hf, it can change a mass severalfold, and the other values change with the mass.", "Masses are in electron masses, at the polar phonons' energy from each band edge, and α is the Fröhlich coupling. The model leaves out short-range forces, which can trap a carrier whatever its α.", "The remaining notes are on the crystal's structure and ground state.", "The gap of a halide in r²SCAN is typically 25 to 35% too narrow, by our tests."], "caution": "Some of these results are doubtful; see the notes after them.", "values": {"electron_frohlich_coupling": null, "electron_polaron_binding_meV": null, "electron_polaron_mass_m_e": null, "hole_frohlich_coupling": null, "hole_polaron_binding_meV": null, "hole_polaron_mass_m_e": null, "mean_longitudinal_polar_phonon_meV": null}, "structure": {"cell": {"a": 7.953}, "sites": [["Mg", "4a", 0, 0, 0], ["Hf", "4b", 0.5, 0.5, 0.5], ["F", "24e", 0.2486, 0, 0]], "relaxed_in": "r²SCAN", "starting_structure": "a calculated one, made by putting other elements into a structure from the Materials Project or the Crystallography Open Database and relaxing it with the learned potential PET-OMat"}, "ground_state": {"method": "r²SCAN", "program": "dft", "energy_above_hull_meV_per_atom": 0, "magnetic_order": "none"}, "notes_on_the_results": {"notes": ["A vibration at Γ is too near zero to tell whether the crystal would distort. It lies at 20i cm⁻¹, and its kinetic energy is 100% F.", "ε∞ is 1.93. What follows is for the undistorted crystal, and leaves out any vibration that stays imaginary with the long wave's own field. By the others, 1/ε∞ − 1/ε₀, as a mean over directions, is 0.324. The longitudinal polar modes that screen most lie between 30 and 80 meV. Of all this, only ε∞ counts as a value.", "Electrons, at Γ: the conductivity mass is 0.60, and α uses ⟨√m⟩² = 0.60. Summed over the polar modes, α is 4.03, and with a mean phonon of 56 meV the length √(ħ/2mω) is 10.7 Å. The polaron is bound by 238 meV, and its mass is 1.5. None of these numbers for the electrons counts as a value, since the crystal may distort.", "Holes, at Γ: the conductivity mass is 3.9, and α uses ⟨√m⟩² = 4.9, over 3 bands. Summed over the polar modes, α is 11.54, and with a mean phonon of 56 meV the length √(ħ/2mω) is 3.7 Å. The polaron is bound by 949 meV, and its mass is 1500. With the band's anisotropy, the coupling is taken to add to the polaron's mass as α = 12.83 would in a round band. The bands' mixing, which is left out, would make the polaron heavier. By direction and band, the masses run from about 2.3 to 62 or more, so one mass stands for them only roughly. The polaron's binding and mass are unsure, since so strongly coupled a carrier may well trap itself and hop, which a large polaron's model doesn't describe. None of these numbers for the holes counts as a value, since the crystal may distort."]}, "run_times": {"this_property": ["r²SCAN DFPT Γ-point phonons, permittivity and Born charges with their ground state (8 atoms, 4×4×4 k-mesh): 75 s on 4 vCPUs (Intel Xeon).", "r²SCAN single point with band energies, 2 runs (8 atoms, 4×4×4 k-mesh): 3 s (bands at 4 k-points) and 4 s (bands at 49 k-points) on 4 vCPUs (Intel Xeon).", "Together these used 5.5 vCPU-minutes."]}}